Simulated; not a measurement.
{"fragment": "W(C2H5)F2", "formula": "WC2H5F2", "face": "W(110)", "about": "Part of a network of reactions for the thermal atomic layer deposition of W on itself. The slab was cut from the crystal at rev-vdW-DF2's lattice (a = 3.172 Å), and is 6.7 Å thick, with its lowest 50% of atoms held. In rev-vdW-DF2's tests of this slab with Cl, CO and an adatom, a finer k-mesh than the energies' moved an energy of adsorption by up to 0.04 eV (2.1%), a wider cell (where the site was the same) by 0.010 eV (0.5%), and more held layers by 0.02 eV (0.8%), where the percentages are of those energies' mean size.", "method": "Plane-wave PAW DFT. rev-vdW-DF2 made the structures and vibrations, from starts that learned potentials proposed, and r²SCAN+rVV10, optB88-vdW and RPBE are single points on those structures. optB88-vdW is close kin to rev-vdW-DF2, so their agreement shows little, and RPBE has no dispersion, so it binds large fragments too weakly. A star marks what is adsorbed. Each fragment is alone in its cell on a clean face, where a film that grows is crowded and rough. Energies are electronic, with no zero-point energy unless they say so. The slab is W64, with its lowest 32 atoms held, in a cell of 1.14 nm² by 25 Å, with a dipole correction. Its k-mesh is 3×3 for structures and 3×3 for energies, which are extrapolated from a Gaussian smearing of 0.2 eV. Each energy had a search for lower electronic states. rev-vdW-DF2's also tested for a magnet, and the other methods have spin only where it found one. Free molecules and solids were relaxed in rev-vdW-DF2 too, in cells and meshes of their own, and each method has one cutoff for them and the slab. Atoms count as bonded within 1.22 times the sum of their covalent radii plus 0.1 Å, and hollows of different stacking aren't told apart. Wavenumbers are with the slab held still, so by the reduced mass the stretch of a bond to one of its atoms is too low, by up to about half where that atom is much the lighter.", "search": "The learned potential PET-MAD relaxed 112 starts, which were made by docking it at random sites. It then tried 96 changes to the lowest. Another learned potential relaxed 144 more starts. DFT relaxed 5 of the proposed structures.", "known_errors": ["Against 9 binding energies of H, O and small molecules on Ru, Rh and Ir, derived from measurements, the mean absolute error was 0.33 eV (29% of the mean size) in rev-vdW-DF2, 0.49 (43%) in r²SCAN+rVV10, 0.33 (29%) in optB88-vdW and 0.29 (25%) in RPBE. In rev-vdW-DF2, all of them were too strong. RPBE's error is mostly that of NH₃ and two alkanes, which it binds too weakly or not at all. In rev-vdW-DF2, 7 differences between them of over 0.2 eV (0.61 on average) were 25% off, and 100% had the right sign. So rev-vdW-DF2 missed our pass mark (0.2 eV and 25%, with differences under 50% off and 85% right in sign). Trends between faces are barely tested. No measured case had a halogen, a precursor or a large ligand, or was on Mo or a compound.", "In all 26 whole reactions that were checked against tabulated enthalpies (of metal halides, carbonyls and RuO₄), all four methods put the way from the gaseous precursor to the film too far uphill, by a mean 1.6 to 1.9 eV a molecule (47% to 57% of the mean size). Their spread doesn't show this error, and how it's shared among the steps is unknown.", "A random 75 early fragments were searched again, about three times as hard and from another seed. In rev-vdW-DF2 that found a state over 0.1 eV lower (3% of a mean formation energy) in 6 of them, by at most 0.8 eV. The larger ones among them had had about 50 to 65 starts on PET-MAD, where later ones have 112."], "first_starts_that_became_something_else_on_PET-MAD": {"W(C2H5)F* + F*": 20, "WF2* + C2H5*": 1}, "formation_energy_eV": {"reaction": "W(solid) + 2 CH4(g) + 2 HF(g) → W(C2H5)F2* + 2.5 H2(g)", "rev-vdW-DF2": -1.17, "r²SCAN+rVV10": -1.43, "optB88-vdW": -1.37, "RPBE": -0.02, "range": "1.41 eV, 141% of their mean size (0.26 eV without RPBE)", "signs": "too near zero to tell"}, "in_rev-vdW-DF2": {"bonded": "W to 4 W; C to 1 W; H to 1 W; F to 1 W", "bonds_to_the_slab_Å": {"W1–W(s)": [2.54, 2.62, 2.87, 2.88], "C2–W(s)": [2.39], "H4–W(s)": [1.97], "F9–W(s)": [2.09]}, "own_bonds_Å": {"W1–C2": 2.18, "C2–H4": 1.18, "C2–C5": 1.53, "W1–F9": 2.12, "W1–F10": 1.93}, "bader_charge_e": -0.69, "bader_charges_e": {"W1": 1.08, "C2": -0.45, "C5": 0.02, "F9": -0.7, "F10": -0.66}, "work_function_eV": {"clean": 5.02, "with_it": 5.26}, "d_band_centre_of_the_bonded_atoms_when_clean_eV": 0.0, "largest_move_of_a_slab_atom_Å": 0.18, "wavenumbers_cm-1": "42 77 85 129 135 146 159 169 182 247 300 360 438 449 568 594 891 960 989 1127 1210 1343 1410 1431 1468 2160 2909 2925 2964 3007", "poses_and_their_eV_above_it_on_the_structures_mesh": [["W to 4 W; C to 1 W; H to 1 W; F to 1 W", 0.0], ["W to 4 W; F to 1 W (×2)", 0.42]], "structure_Å": "W1 0.00 0.00 2.00; C2 1.64 -1.33 2.56; H3 2.25 -0.63 3.15; H4 2.50 -1.83 1.93; C5 1.11 -2.46 3.44; H6 0.49 -2.06 4.26; H7 0.50 -3.17 2.87; H8 1.94 -3.03 3.90; F9 -1.78 1.14 2.23; F10 0.06 0.41 3.89; W(s) -1.83 1.21 0.14; W(s) -0.97 -1.40 0.00; W(s) 0.94 1.28 0.01; W(s) 1.77 -1.33 0.17"}, "run_times": ["a search for a fragment's poses with the learned potential PET-MAD (74 atoms): 624 s on 16 vCPUs (AMD EPYC).", "relaxations with a learned potential, and not DFT (74 atoms): 24 s on one shared H100.", "rev-vdW-DF2 relaxation of a slab, 6 runs (64 to 74 atoms): 78 to 730 s each on 16 vCPUs (AMD EPYC, Intel Xeon).", "rev-vdW-DF2 single point on a slab, with a search for lower electronic states, 3 runs (64 to 74 atoms): 122 to 965 s each on 16 vCPUs (AMD EPYC, Intel Xeon).", "r²SCAN+rVV10 single point on a slab, with a search for lower electronic states, 2 runs (64 to 74 atoms): 151 to 284 s each on 16 vCPUs (AMD EPYC).", "optB88-vdW single point on a slab, with a search for lower electronic states, 2 runs (64 to 74 atoms): 45 to 67 s each on 16 vCPUs (AMD EPYC).", "RPBE single point on a slab, with a search for lower electronic states, 2 runs (64 to 74 atoms): 29 to 51 s each on 16 vCPUs (AMD EPYC).", "rev-vdW-DF2 force constants of an adsorbate by finite differences in the DFT code, 2 runs (74 atoms): 1,097 to 1,349 s each on 16 vCPUs (Intel Xeon)."]}